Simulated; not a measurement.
{"formula": "AgIn3Sn", "space_group": "Fmmm", "property": "band gap", "method": {"name": "HSE06, without phonons or spin–orbit coupling", "program": "dft", "known_error": "In our tests HSE06 closed several narrow gaps, of up to 0.3 eV, and an optical one of 0.75 eV. A zero can also be false where the real crystal has a lower symmetry."}, "notes": ["The remaining notes are on the crystal's structure and ground state.", "r²SCAN puts grey tin, the reference for Sn, about 0.1 eV per atom too far below white tin, the metal (against the real difference in Mehl et al., arXiv:2010.07168). So a metal's formation energy can be about 0.1 eV too high for each Sn atom, as our fit to measured intermetallics also finds, with a wide scatter. That changes its energy above the hull only where elemental Sn is a competing phase."], "values": {"band_gap_eV": 0.0, "band_gap_with_spin_orbit_eV": null}, "structure": {"cell": {"a": 6.327, "b": 9.389, "c": 17.12}, "sites": [["Ag", "8f", 0.25, 0.25, 0.25], ["In", "8i", 0, 0, 0.2205], ["In", "16m", 0, 0.2392, 0.4005], ["Sn", "8g", 0.2416, 0, 0]], "relaxed_in": "r²SCAN", "starting_structure": "a calculated one from the Alexandria database"}, "ground_state": {"method": "r²SCAN", "program": "dft", "energy_above_hull_meV_per_atom": 120, "band_gap_eV": 0.0, "band_gap_with_spin_orbit_eV": 0.0, "magnetic_order": "none"}, "notes_on_the_results": {"notes": ["HSE06 with spin–orbit coupling wasn't run, since so plain a metal would have no gap with it either."]}, "run_times": {"this_property": ["HSE06 single point with band energies (10 atoms, 63 k-points, bands at 12 k-points): 54 s on 16 vCPUs (Intel Xeon)."]}}